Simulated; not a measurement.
{"property": "XPS core-level shifts at a defect", "host": "silicon", "formula": "Si", "space_group": "Fd-3m", "defect": "Ga on a site of Si next to Ga on a site of Si", "symbol": "Ga_Si–Ga_Si(0)", "charge": 0, "series": ["Core-level shifts of the host's atoms around a guest on a site of Si next to Ga on a site of Si in silicon"], "method": "Every value is calculated by DFT, and not measured, in the plane-wave PAW program VASP 6.6.1. The cell has 216 sites, on a lattice from r²SCAN in our DFT code, with one mean-value k-point, a cutoff of 410 eV, a finer grid for the density than usual and the PAW files Ga_d_GW and Si_GW. The start is the lowest state of this charge in an earlier search of many sites, shapes and spins, in r²SCAN and HSE06. Its relaxation is in the meta-GGA r²SCAN, as a closed shell. That state's bonds, charges and core levels are used to choose at most three atoms, within 5.5 Å of the defect. On that structure, r²SCAN, the screened hybrid HSE06 and the GGA PBEsol give each one's binding energy as the difference of two total energies (ΔSCF), without and with a whole core hole. Its electron leaves the cell, the valence electrons relax, and the atoms and the other core electrons are held. The hole has no spin, and there is no spin–orbit coupling. Such an energy holds a constant of the PAW file, so only its shift is given, from a reference in the same supercell. Our own code aligns each cell with the perfect one by its far atoms' core levels, and takes out the potential of a charged defect's images, as Kumagai and Oba's point charges (Phys. Rev. B 89, 195205) in the crystal's calculated static permittivity. The warm-ups start from neutral atoms' density, which in a charged cell draws a harmless warning from VASP's mixer (BRMIX).", "definitions": "A positive shift is to a higher binding energy. It's that between two peaks of one sample, with one Fermi level, in the limit of few defects. A defect that moves the Fermi level also moves all the peaks together, which isn't counted. A charged defect's own potential is counted, with no screening by free carriers or by a nearby defect of the other sign. The initial-state part is from the Kohn–Sham core level in the ground state, and the screening part is the rest, which is negative where the electrons screen the hole better than at the reference. The final state is the one that an SCF with a closed shell reached, and there are no satellites, widths or intensities. Few atoms lie beside a dilute defect, so a shift doesn't show that its peak could be seen. A small v is a vacancy.", "lab_check": "This method missed its lab check, whose mark was a mean miss of 25%. On 36 shifts of a host's atom with one or two known bonds changed, r²SCAN's mean miss was 0.63 eV, or 56% of the measured shifts' mean size (59% in HSE06 and 52% in PBEsol). Of the 34 that were measured at 0.3 eV or more, it gave 33 the right sign and 1 almost no shift, but it gave the smaller shift of Si–H in silicon the wrong sign. All are lines of O, C, Si, Ge or As, so no metal's line was checked, and none was measured at a lone defect in a bulk crystal. They are of the same bond at a surface, at an interface or in a film, where its strain, screening and charge differ. Our shift was too large in 13 of the 14 where our defect was charged (mostly O–H), and too small in 15 of the 22 where it was neutral. On 6 shifts between two forms of a guest, mostly in heavily doped or implanted samples, r²SCAN's mean miss was 2.55 eV (89%), with every sign right. Most of that miss is from two shifts in SiO₂ between forms of opposite charge, which it made about 2.5 times too large.", "known_error": "In our tests in r²SCAN, a cell about twice as large moved 35 shifts at 16 charged defects by a mean 0.02 eV (1.5% of their mean size) and at most 0.08, and 12 shifts at 6 neutral ones by a mean 0.04 eV (6%) and at most 0.15, at a deep defect in silicon. A cutoff of 600 eV with harder PAW files for the light elements moved 20 shifts by a mean 0.01 eV (0.7%). Like atoms' core levels in the perfect cells differ by up to 0.04 eV, and mostly by under 0.01, so a shift of under 0.1 eV means little. Searching 61 defects again, with three times the random moves, found a lower state at 7 of their 183 stable charges (4%).", "notes": ["With one k-point, atoms that should be alike beside a deep defect in silicon can differ in their places and shifts, and the most shifted of them is the one given. ", "In our tests on a few gas molecules, the frozen core of this PAW file for Si made Si 2p shifts about 10% larger than all-electron ΔSCF's in PySCF with bonds to F or Cl, and about 20% with bonds to O."], "lines": [{"line": "Ga 2p", "atom": "Ga1", "which": "the defect's own Ga", "neighbours_in_r²SCAN": "3 Si at 2.36 to 2.37 Å and 1 Ga at 2.82 Å", "against": "the line of Ga_Si(-1) in the same crystal", "no_value": {"r²SCAN": "With the core hole, the far atoms feel about half of the usual charge or less, by a rough test of ours. So unless a filled defect level is only polarised, the valence band may have given the defect much of an electron, leaving a hole spread over the cell, whose energy this cell can't give."}}, {"line": "Si 2p", "atom": "Si4", "which": "the Si whose bonds the defect changes most, or one of several such, which is on or near a site of its own, 2.4 Å from the nearest part of the defect", "neighbours_in_r²SCAN": "3 Si at 2.34 to 2.37 Å and 1 Ga at 2.36 Å", "against": "the line of Si in the perfect crystal", "shift_eV": {"r²SCAN": -0.31, "HSE06": -0.28, "PBEsol": -0.29}, "agreement_between_methods": "The three methods agree on the sign. They span 0.03 eV, or 10% of their mean size.", "parts_in_r²SCAN_eV": {"initial_state": -0.24, "screening": -0.07}, "alignment_and_images_included_in_r²SCAN_eV": -0.03, "reference_sites_in_r²SCAN": [{"neighbours": "4 Si at 2.36 Å"}]}], "structure_in_r²SCAN": {"shape": "One Ga lies on a 4-fold site of Si, with 3 Si at 2.36 to 2.37 Å and 1 Ga at 2.82 Å. One Ga lies on a 4-fold site of Si, with 3 Si at 2.36 to 2.37 Å and 1 Ga at 2.82 Å. Those two atoms are 2.82 Å apart.", "largest_force_eV_per_Å": 0.02, "triplet_above_the_closed_shell_at_this_structure_and_k_point_eV": 0.45, "nearest_and_most_shifted_atoms": {"columns": "atom, x, y and z (Å from the defect's middle), and initial-state shift (eV; Ga 2p and Si 2p) from its own site in the perfect crystal, or for one of the defect's own atoms from its reference", "rows": ["Ga1 -0.817 0.807 0.816 +0.95", "Ga2 0.817 -0.807 -0.816 +0.95", "Si3 2.061 0.768 -2.061 -0.24", "Si4 -2.061 -0.767 2.061 -0.24", "Si5 2.049 -2.048 0.779 -0.19", "Si6 -2.049 2.048 -0.778 -0.19", "Si7 -0.779 -2.047 -2.048 -0.19", "Si8 0.778 2.047 2.049 -0.19", "Si9 3.392 -3.389 -0.659 +0.10", "Si10 -3.393 3.389 0.660 +0.10", "Si11 0.659 -3.389 -3.392 +0.10", "Si12 -0.660 3.389 3.393 +0.10", "Si13 3.404 -0.654 -3.403 +0.05", "Si14 -3.404 0.653 3.404 +0.05", "Si15 3.433 2.072 -0.683 -0.07", "Si16 0.683 2.072 -3.433 -0.07"]}, "references": {"Ga_Si(-1)": "One Ga lies on a 4-fold site of Si, with 4 Si at 2.38 Å."}, "primitive_cell_Å": ["0.0000 2.7221 -2.7221", "-2.7221 -2.7221 0.0000", "0.0000 2.7221 2.7221"], "supercell_matrix": [[-3, -6, -3], [-3, 0, 3], [-3, 0, -3]], "nearest_image_Å": 16.3}, "run_times": ["r²SCAN relaxation in VASP, with core levels and a triplet's single point, 2 runs (216 atoms): 1,546 to 3,233 s each on 16 vCPUs (AMD EPYC).", "r²SCAN relaxation of the perfect cell in VASP, with core levels (216 atoms): 643 s on 16 vCPUs (AMD EPYC).", "r²SCAN single point in VASP, and its Bader charges in critic2 (216 atoms): 1,472 s on 16 vCPUs (AMD EPYC).", "r²SCAN single points without a core hole and with each, in VASP, from a semilocal warm-up, 3 runs (216 atoms): 589 to 1,345 s each on 16 vCPUs (AMD EPYC, Intel Xeon).", "HSE06 single point without a core hole, in VASP, from a semilocal warm-up, 2 runs (216 atoms): 1,165 to 1,835 s each on 16 vCPUs (AMD EPYC, Intel Xeon).", "HSE06 single point with a core hole, in VASP, from a semilocal warm-up, 2 runs (216 atoms): 1,392 to 1,820 s each on 16 vCPUs (AMD EPYC).", "PBEsol single points without a core hole and with each, in VASP, from a semilocal warm-up, 2 runs (216 atoms): 422 to 796 s each on 16 vCPUs (AMD EPYC).", "PBEsol single point without a core hole, in VASP, from a semilocal warm-up (216 atoms): 143 s on 16 vCPUs (Intel Xeon)."]}